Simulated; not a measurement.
{"formula": "Li2CuTaSe4", "space_group": "P-42m", "property": "electric field gradients and quadrupole couplings", "method": {"name": "r²SCAN+rVV10", "program": "dft", "known_error": "In our tests on 74 crystals, 83 quadrupole couplings of various elements lay typically 10% from the measured ones, and within 25% four times in five, though small ones can be far off."}, "notes": ["The gradients are for atoms at rest. Vzz is the tensor's principal value of largest size. A coupling is the size of eQVzz/h, for the isotope's tabulated quadrupole moment Q (Stone, IAEA, INDC(NDS)-0833, 2021).", "Spin–orbit coupling is left out, which can move the gradients at and beside Ta. In our tests it moved some heavy elements' by next to nothing, and Bi's in Bi₂Se₃ by over half.", "The remaining notes are on the crystal's structure and ground state.", "r²SCAN+rVV10 puts Cu's and Ag's filled d levels too high, so such a compound's gap is typically 0.6 to 1.1 eV too narrow, and can close."], "structure": {"cell": {"a": 6.168, "c": 5.592}, "sites": [["Li", "2e", 0.5, 0, 0], ["Cu", "1b", 0.5, 0.5, 0.5], ["Ta", "1d", 0.5, 0.5, 0], ["Se", "4n", 0.2727, 0.2727, 0.247]], "relaxed_in": "r²SCAN+rVV10", "starting_structure": "a calculated one from the Open Quantum Materials Database"}, "values": {"sites": {"Li": {"Vzz_1e21_V_per_m2": -0.05, "asymmetry": 0.36, "isotope": "7Li", "quadrupole_coupling_size_MHz": 0.048, "highest_NQR_line_MHz": 0.025}, "Cu": {"Vzz_1e21_V_per_m2": -1.46, "asymmetry": 0.0, "Vzz_axis": "along c", "isotope": "63Cu", "quadrupole_coupling_size_MHz": 7.79, "highest_NQR_line_MHz": 3.9}, "Ta": {"Vzz_1e21_V_per_m2": -9.21, "asymmetry": 0.0, "isotope": "181Ta", "quadrupole_coupling_size_MHz": 706, "highest_NQR_line_MHz": 151}, "Se": {"Vzz_1e21_V_per_m2": 8.58, "asymmetry": 0.02}}}, "ground_state": {"method": "r²SCAN+rVV10", "program": "dft", "energy_above_hull_meV_per_atom": 38, "magnetic_order": "none"}, "notes_on_the_results": {"notes": ["By Löwdin's projections, Cu's d orbitals hold 9.74 electrons, and dxy + dx²−y² − (dxz + dyz)/2 − dz² is +0.04, with z along the axis of Vzz. These counts move charge from anions to cations, so they compare only between sites with like neighbours, and to about 0.03 electron. A positive imbalance makes Vzz more positive, but uneven p orbitals, which aren't counted, often outweigh it."]}, "run_times": {"this_property": ["r²SCAN+rVV10 single point with electric field gradients (8 atoms, 180 k-points): 13 s on 4 vCPUs (AMD EPYC).", "r²SCAN+rVV10 single point (8 atoms, 180 k-points): 16 s on 4 vCPUs (AMD EPYC).", "Together these used 1.9 vCPU-minutes."]}}